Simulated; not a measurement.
{"formula": "Nb5Ru6Zn", "space_group": "Cmmm", "property": "plasma frequency and Fermi velocity", "method": {"name": "r²SCAN", "program": "The DFT code and BoltzTraP2 26.3.1", "known_error": "In our tests on 28 metals, its plasma frequencies missed the measured ones by 13% in the median and were mostly too high, most of all in the magnets Fe and FeSn, at 1.7 and 2.6 times the measured."}, "notes": ["BoltzTraP2 interpolated the bands from 9255 irreducible k-points. The sums over the Fermi surface are at 300 K, without spin–orbit coupling. The plasma frequency is Drude's, unscreened. All electrons are taken to have one mean free path λ, which isn't calculated. Correlations that make electrons heavier are left out."], "structure": {"cell": {"a": 4.37, "b": 13.122, "c": 6.415}, "sites": [["Nb", "2a", 0, 0, 0], ["Nb", "4i", 0, 0.3323, 0], ["Nb", "4j", 0, 0.3403, 0.5], ["Ru", "4l", 0, 0.5, 0.2537], ["Ru", "8n", 0, 0.1682, 0.2608], ["Zn", "2d", 0, 0, 0.5]], "relaxed_in": "r²SCAN", "starting_structure": "a calculated one from the Alexandria database"}, "values": {"plasma_frequency_eV": 3.5, "rms_fermi_velocity_1e5_m_per_s": 2.82, "resistivity_times_mean_free_path_1e-16_ohm_m2": 12.9, "lowest_plasma_frequency_eV": 3.27, "highest_plasma_frequency_eV": 3.79, "resistivity_times_mean_free_path_along_best_axis_1e-16_ohm_m2": 11.4, "resistivity_times_mean_free_path_along_worst_axis_1e-16_ohm_m2": 14.9}, "ground_state": {"method": "r²SCAN", "program": "dft", "energy_above_hull_meV_per_atom": 34, "magnetic_order": "none"}, "notes_on_the_results": {"notes": ["The plasma frequency is 3.79 eV along a, 3.43 along b and 3.27 along c, with a root mean square of 3.50. On their own k-mesh, these sums have 0.90 states per eV and atom at the Fermi level.", "The resistivity times λ is 11.4 × 10⁻¹⁶ Ω m² along a, 12.9 along c and 14.9 along b, with a harmonic mean of 12.9."]}, "run_times": {"this_property": ["r²SCAN single point with band energies, 24 runs (12 atoms, 240 k-points): from 13 s (bands at 83 k-points) to 39 s (bands at 926 k-points) on 16 vCPUs (AMD EPYC), summing to 10 min.", "BoltzTraP2, band interpolation and Boltzmann transport, 4 runs (12 atoms, 10 bands): from 4 s (192 irreducible k-points) to 12 s (1,222 irreducible k-points) on 4 vCPUs (AMD EPYC), summing to 29 s.", "BoltzTraP2, band interpolation and Boltzmann transport, 2 runs (12 atoms, 10 bands): 51 s (3,381 irreducible k-points) and 4.2 min (9,255 irreducible k-points) on 32 vCPUs (AMD EPYC).", "Together these used 5.5 vCPU-hours."]}}